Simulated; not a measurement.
{"formula": "CuSiO3", "space_group": "Pmma", "property": "magnetic ground state among collinear orders", "method": {"name": "r²SCAN+rVV10", "program": "dft", "known_error": "On insulators without a U in our tests, it told rightly whether a magnet has a net moment or is an antiferromagnet in 124 of 135, missed measured ordered moments by 0.4 μB on average, and gave an order to 9 of 22 that really have none."}, "notes": ["The moments are spins alone, and a site's is that within a sphere whose radius is about 0.4 of its atom's shortest bond.", "A label such as O2 counts that element's sites, in the structure's order.", "Without a U, the gap in r²SCAN+rVV10 of a compound with moments on an open d shell can be several times too narrow."], "caution": "Some of these results are doubtful; see the notes after them.", "values": {"magnetic_order": "antiferromagnetic", "kind_of_order_is_decided_in_this_method": true, "net_moment_μB_per_formula_unit": 0.0, "site_moments_μB": {"Cu": [0.71, -0.71], "O2": [0.11, -0.11, 0.0]}, "list_of_orders": [{"order": "spins opposed in none of the Cu–Cu pairs at 2.83 Å, all at 4.28 Å and all at 4.62 Å", "energy_meV_per_magnetic_atom": -2.4}, {"order": "the ground state's order (spins opposed in half of the Cu–Cu pairs at 2.83 Å, none at 4.28 Å and all at 4.62 Å)", "energy_meV_per_magnetic_atom": -2.1}, {"order": "spins opposed in none of the Cu–Cu pairs at 2.83 Å, all at 4.28 Å and none at 4.62 Å", "energy_meV_per_magnetic_atom": -1.6}, {"order": "spins opposed in all of the Cu–Cu pairs at 2.83 Å, all at 4.28 Å and none at 4.62 Å", "energy_meV_per_magnetic_atom": -1.3}, {"order": "parallel spins", "energy_meV_per_magnetic_atom": 0}]}, "structure": {"cell": {"a": 8.579, "b": 2.833, "c": 4.612}, "sites": [["Cu", "2a", 0, 0, 0], ["Si", "2f", 0.25, 0.5, 0.4125], ["O", "2e", 0.25, 0, 0.6014], ["O", "4j", 0.0938, 0.5, 0.2165]], "relaxed_in": "r²SCAN+rVV10", "starting_structure": "a calculated one from the Materials Project"}, "ground_state": {"method": "r²SCAN+rVV10", "program": "dft", "energy_above_hull_meV_per_atom": 56}, "notes_on_the_results": {"notes": ["By their coarse meshes of k-points, the list's energies can be several meV off.", "An estimate puts this formula's other structure higher. It rests on a stored DFT result in the DFT code's r²SCAN, shifted by a fit to the scale of the DFT code's r²SCAN+rVV10. Only the shift depends on a structure that a learned potential relaxed.", "Spins are opposed in half of the Cu–Cu pairs at 2.83 Å. The spins form (012) layers 1.8 Å apart, two up and two down.", "This is the lowest state found from 14 collinear starts. The list's distances and energies, per Cu, are from rougher runs with fewer k-points, on the structure relaxed from parallel spins. With the two compared states relaxed and with the full k-points, this state lies 2.7 meV per Cu below parallel spins. The order that is lowest in the list has no final run to set against this one, so the pattern of the opposed spins is in doubt. The list leaves out further states, from −0.8 up.", "By our own fit to the orders' energies, the couplings compete. So a non-collinear order, which this search leaves out, may be lower."]}}